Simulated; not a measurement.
{"step": "CHCHCHCHCH* → CHCHCCHCH* + H*", "face": "PtSi(011)", "about": "Part of a network of reactions for the thermal atomic layer deposition of PtSi on itself. The slab was cut from the crystal at rev-vdW-DF2's lattice (a = 5.657, b = 3.626, c = 5.967 Å), and is 8.2 Å thick, with its lowest 50% of atoms held and Si outermost. In rev-vdW-DF2 it had the lowest surface energy of 37 endings of 9 low-index faces that aren't polar, each in its smallest cell, at chemical potentials midway between those of the film's equilibria with its two neighbouring solids. In rev-vdW-DF2's tests of this slab with Cl, CO and an adatom, a finer k-mesh than the energies' moved an energy of adsorption by up to 0.02 eV (1.4%), and more held layers by 0.11 eV (9.7%), where the percentages are of those energies' mean size.", "method": "Plane-wave PAW DFT in our DFT code. rev-vdW-DF2 made the structures and vibrations, from starts that learned potentials proposed, and r²SCAN+rVV10, optB88-vdW and RPBE are single points on those structures. optB88-vdW is close kin to rev-vdW-DF2, so their agreement shows little, and RPBE has no dispersion, so it binds large fragments too weakly. A star marks what is adsorbed. Each fragment is alone in its cell on a clean face, where a film that grows is crowded and rough. Energies are electronic, with no zero-point energy unless they say so. The slab is Pt48Si48, with its lowest 48 atoms held, in a cell of 1.58 nm² by 25 Å, with a dipole correction. Its k-mesh is 2×2 shifted for structures and 2×2 shifted for energies, which are extrapolated from a Gaussian smearing of 0.2 eV. Each energy had a search for lower electronic states. rev-vdW-DF2's also tested for a magnet, and the other methods have spin only where it found one. Wavenumbers are with the slab held still, so by the reduced mass the stretch of a bond to one of its atoms is too low, by up to about half where that atom is much the lighter. Reactants and products are each at their lowest found, and apart, from runs that aren't among those timed here. Atoms count as bonded within 1.22 times the sum of their covalent radii plus 0.1 Å, and hollows of different stacking aren't told apart.", "search": "The learned potential PET-MAD began 18 scans and 40 guesses with the bonds half made, and refined the lowest, which it also tried at 24 other places. Another learned potential climbed from 32 copies of the lowest tops. DFT tried 3 of the lowest paths, and a lower one may exist. Moves between sites and conformers are taken to be faster than the step. One calculator jumped between all these structures, which is the likely cause of any warning on its trajectory's energy.", "known_errors": ["Against 15 barriers of small molecules on Ru, Rh, Ir and NiAl, derived from measurements (three are those of functionals that match molecular beams, one of them RPBE), the mean absolute error was 0.41 eV (46% of the mean size) in rev-vdW-DF2, 0.50 (55%) in r²SCAN+rVV10, 0.35 (39%) in optB88-vdW and 0.16 (18%) in RPBE. On average rev-vdW-DF2 put the 7 from the gas 0.56 eV (77%) too low, the 5 splittings on the surface 0.29 eV (31%) too low and the 3 recombinations 0.28 eV (22%) too high. In rev-vdW-DF2, 29 differences between them of over 0.2 eV (0.87 on average) were 58% off, and 86% had the right sign. So rev-vdW-DF2 missed our pass mark (0.2 eV and 25%, with differences under 50% off and 85% right in sign). RPBE met it. Trends between faces are barely tested. No measured case had a halogen, a precursor or a large ligand, or was on Mo or a silicide.", "A random 162 steps were searched again on PET-MAD alone, about three times as hard and from another seed. In rev-vdW-DF2 its top was over 0.1 eV lower (about 14% of a typical barrier) in 24, and that much higher in 11. Only 10 of the lower ones were converged saddles that lead to the products, and those were at most 0.5 eV lower.", "As a test of the program alone, VASP made r²SCAN+rVV10 single points on the same structures for 1099 steps of smaller fragments without spin. Its barriers differed from our DFT code's by a mean 0.004 eV (0.6% of their mean size), and by at most 0.03."], "outcome": "The top is a saddle that was converged on DFT's forces, with a negative curvature along its mode. DFT relaxations from its two sides gave the structures before and after it. Those could stop at 0.05 eV/Å, so either may be a shelf and no true minimum.", "top_above_the_reactants_eV": {"rev-vdW-DF2": 0.84, "r²SCAN+rVV10": 0.84, "optB88-vdW": 0.93, "RPBE": 0.95, "range": "0.11 eV, 12% of their mean size (0.09 eV without RPBE)"}, "reaction_energy_eV": {"rev-vdW-DF2": -0.01, "r²SCAN+rVV10": -0.16, "optB88-vdW": 0.06, "RPBE": -0.07, "range": "0.22 eV, of values near zero (0.22 eV without RPBE)", "signs": "differ"}, "rates": {"about": "By transition-state theory, at kT/h over the highest in free energy of the top and the two sides, with no tunnelling, diffusion or count of equivalent paths. Where two fragments meet, a constant is per site, and is to be multiplied by both coverages. The adsorbate's atoms vibrate harmonically on a rigid slab, with imaginary modes and those under 50 cm⁻¹ raised to that, which understates the entropy of what is loosely bound.", "°C": [200, 300, 400], "forward": {"rev-vdW-DF2_zero_point_change_to_the_top_eV": -0.14, "rev-vdW-DF2_prefactor_over_the_top_at_300_°C_per_s": "2.1e+12", "log10_rate_constant_per_s": {"rev-vdW-DF2": [4.9, 6.2, 7.1], "r²SCAN+rVV10": [4.8, 6.2, 7.1], "optB88-vdW": [3.9, 5.4, 6.5], "RPBE": [3.7, 5.2, 6.3], "range": [1.2, 1.0, 0.8], "range_without_RPBE": [1.0, 0.8, 0.6]}}, "backward": {"rev-vdW-DF2_zero_point_change_to_the_top_eV": -0.05, "rev-vdW-DF2_prefactor_over_the_top_at_300_°C_per_s": "7.2e+12", "log10_rate_constant_per_s": {"rev-vdW-DF2": [4.3, 5.9, 6.9], "r²SCAN+rVV10": [2.7, 4.5, 5.8], "optB88-vdW": [4.1, 5.6, 6.7], "RPBE": [2.5, 4.3, 5.6], "range": [1.8, 1.6, 1.3], "range_without_RPBE": [1.6, 1.4, 1.1]}}}, "in_rev-vdW-DF2": {"apart": {"CHCHCHCHCH*": "C to 1 Si (×2)", "CHCHCCHCH*": "C to 1 Si (×2); C to 1 Pt and 1 Si", "H*": "H to 1 Si"}, "along_the_path": {"before": {"eV_against_the_top_on_the_structures_mesh": -0.47, "parting_C5–H6_Å": 1.12, "bonded": "C to 1 Si (×2); C to 1 Pt"}, "top": {"eV_against_the_top_on_the_structures_mesh": 0.0, "parting_C5–H6_Å": 1.55, "bonded": "C to 1 Si (×2); C to 1 Pt; H to 1 Si"}, "after": {"eV_against_the_top_on_the_structures_mesh": -0.91, "parting_C5–H6_Å": 3.24, "bonded": "C to 1 Si (×2); C to 1 Pt; H to 1 Si"}}, "at_the_top": {"bonds_to_the_slab_Å": {"C1–Si(s)": [1.84], "C5–Pt(s)": [2.19], "H6–Si(s)": [1.68], "C9–Si(s)": [1.87]}, "own_bonds_Å": {"C1–C3": 1.36, "C3–C5": 1.46, "C5–C7": 1.47, "C7–C9": 1.37}, "bader_charge_e": -1.76, "bader_charges_e": {"C1": -0.75, "C3": -0.0, "C5": -0.16, "C7": -0.01, "C9": -0.72}, "work_function_eV": {"clean": 5.07, "with_it": 4.65}, "d_band_centre_of_the_bonded_atoms_when_clean_eV": -3.52, "largest_move_of_a_slab_atom_Å": 0.18, "wavenumbers_cm-1": "1098i 134 139 206 265 337 364 466 485 560 602 677 692 744 871 921 937 984 1079 1151 1223 1312 1327 1352 1448 1504 2947 2988 3003 3063", "structure_Å": "C1 0.00 0.00 1.72; H2 0.63 0.50 2.46; C3 -1.14 -0.63 2.13; H4 -1.39 -0.62 3.20; C5 -2.07 -1.32 1.25; H6 -1.40 -2.71 1.41; C7 -3.39 -1.51 1.87; H8 -3.31 -1.88 2.90; C9 -4.68 -1.26 1.47; H10 -5.44 -1.53 2.21; Si(s) 0.45 -0.04 -0.06; Pt(s) -1.59 -1.24 -0.88; Si(s) -0.77 -3.42 0.02; Si(s) -5.40 -0.53 -0.09"}}, "run_times": ["a search for a fragment's poses with the learned potential PET-MAD (106 atoms): 715 s on 16 vCPUs (Intel Xeon).", "a search for a step's saddles with the learned potential PET-MAD (106 atoms): 440 s on 16 vCPUs (AMD EPYC).", "rev-vdW-DF2 search for a saddle and its ends in our DFT code, with the learned potential PET-MAD choosing the steps, 2 runs (106 atoms): 412 to 1,197 s each on 16 vCPUs (AMD EPYC).", "rev-vdW-DF2 relaxation of a slab in our DFT code (96 atoms): 43 s on 16 vCPUs (AMD EPYC).", "rev-vdW-DF2 single point on a slab in our DFT code, with a search for lower electronic states, 3 runs (96 to 106 atoms): 25 to 556 s each on 16 vCPUs (AMD EPYC, Intel Xeon).", "r²SCAN+rVV10 single point on a slab in our DFT code, with a search for lower electronic states, 2 runs (96 to 106 atoms): 137 to 156 s each on 16 vCPUs (AMD EPYC).", "optB88-vdW single point on a slab in our DFT code, with a search for lower electronic states, 2 runs (96 to 106 atoms): 42 to 49 s each on 16 vCPUs (AMD EPYC).", "RPBE single point on a slab in our DFT code, with a search for lower electronic states, 2 runs (96 to 106 atoms): 25 to 153 s each on 16 vCPUs (AMD EPYC, Intel Xeon).", "searches for saddles and their ends with a learned potential, and not DFT (106 atoms): 22 s on one shared H100.", "rev-vdW-DF2 force constants of an adsorbate by finite differences in our DFT code, 2 runs (106 atoms): 626 to 965 s each on 16 vCPUs (AMD EPYC, Intel Xeon)."]}